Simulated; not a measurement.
{"formula": "C7H9Cl2GaN", "space_group": "C2/m", "property": "relaxed structure and formation energy", "method": {"name": "r²SCAN+rVV10", "program": "dft", "known_error": "On molecular and organic crystals with hydrogen in our tests, none with a Hubbard U, it put 14 formation energies 0.1 eV per atom below their measured enthalpies, and made volumes 5% too small, on average. Its competing phases and elements may have used any of our builds. Put on one zero, their energies agreed within 0.13 meV per atom in nine of ten, but about one magnetic run in fifty ended in another state."}, "notes": ["The hull is built from a list of measured and predicted phases of these elements, in the same method. Most of those were relaxed by a learned potential and then loosely by DFT, which in a few left the potential's cell as it was.", "The formation energy leaves out zero-point energy, which matters with so much hydrogen.", "The cohesive energy is relative to free atoms, and not to free molecules.", "An organic compound can lie far above the hull and still keep, since its bonds change only over high barriers.", "The groups are judged by their atoms' distances, and leave out bonds to metals.", "A label such as H1 counts that element's sites, in the structure's order.", "The formation energy is relative to N₂ molecules, H₂ molecules, α-Ga, graphite and Cl₂ molecules.", "Our list of phases has no other structure of this formula, so none was compared.", "In a crystal of molecules, the gap in r²SCAN+rVV10 was typically 35 to 45% narrower than by G₀W₀ in our tests."], "values": {"formation_energy_eV_per_atom": -0.293, "energy_above_hull_meV_per_atom": 115, "cohesive_energy_eV_per_atom": 4.56, "band_gap_eV": 3.36, "gap_is_direct": true, "least_direct_gap_eV": 3.36, "density_g_per_cm3": 1.75, "volume_Å3_per_atom": 11.74, "magnetic_order": "none", "covalent_groups_of_non_metals_per_formula_unit": {"C7H9N": 1}, "dimensions_of_bonding": 0, "is_polar": false, "nearest_neighbours_Å": {"H–C": 1.09, "N–C": 1.34, "C–C": 1.39, "N–Ga": 2.01, "Ga–Cl": 2.2}, "neighbours": {"N": "2 C at 1.34 Å (120° apart) and 1 Ga at 2.01 Å", "H1, H2, H3, H4, H5, H6 and H7": "1 C at 1.09 Å", "Ga": "1 N at 2.01 Å, 2 Cl at 2.20 Å and 1 Ga at 2.39 Å [GaNCl₂, with angles of 101 and 106°]", "C1 and C2": "1 H at 1.09 Å, 1 N at 1.34 Å and 1 C at 1.39 Å (N–C–C 122°)", "C3 and C5": "3 C at 1.39 to 1.49 Å", "C4 and C7": "3 H at 1.09 Å and 1 C at 1.49 Å", "C6": "1 H at 1.09 Å and 2 C at 1.40 Å (C–C–C 121°)", "Cl": "1 Ga at 2.20 Å"}, "lowest_mixture_of_other_formulas": [{"formula": "CH4", "space_group": "I-43m", "share_of_atoms": 0.438, "formation_energy_eV_per_atom": -0.258, "structure_is_from": "the Materials Project"}, {"formula": "Ga(NH3)Cl3", "space_group": "Pbca", "share_of_atoms": 0.267, "formation_energy_eV_per_atom": -1.016, "structure_is_by_analogy": true}, {"formula": "C", "share_of_atoms": 0.263}, {"formula": "GaN", "space_group": "P6_3mc", "share_of_atoms": 0.033, "formation_energy_eV_per_atom": -0.713, "structure_is_from": "the Materials Project"}], "energy_above_that_mixture_meV_per_atom": 115}, "structure": {"cell": {"a": 17.2, "b": 7.188, "c": 8.505, "beta": 116.68}, "sites": [["N", "4i", 0.1328, 0, 0.412], ["H", "4i", 0.098, 0, 0.1452], ["H", "4i", 0.1764, 0, 0.6816], ["H", "4i", 0.1969, 0, 0.023], ["H", "4i", 0.3245, 0, 0.8941], ["H", "4i", 0.3715, 0, 0.4982], ["H", "8j", 0.105, 0.3788, 0.1705], ["H", "8j", 0.2042, 0.3785, 0.8512], ["Ga", "4i", 0.0075, 0, 0.3669], ["C", "4i", 0.1523, 0, 0.276], ["C", "4i", 0.1965, 0, 0.5774], ["C", "4i", 0.2378, 0, 0.3007], ["C", "4i", 0.2569, 0, 0.1457], ["C", "4i", 0.284, 0, 0.6158], ["C", "4i", 0.3037, 0, 0.4735], ["C", "4i", 0.3527, 0, 0.8021], ["Cl", "8j", 0.043, 0.2447, 0.8056]], "relaxed_in": "r²SCAN+rVV10", "before_relaxation": {"source": "a measured one from the Crystallography Open Database", "space_group": "C2/m", "cell": {"a": 17.199, "b": 7.36, "c": 8.647, "beta": 117.02}, "sites": [["N", "4i", 0.1339, 0, 0.4166], ["H", "4i", 0.111, 0, 0.188], ["H", "4i", 0.187, 0, 0.658], ["H", "4i", 0.219, 0, 0.093], ["H", "4i", 0.335, 0, 0.864], ["H", "4i", 0.364, 0, 0.506], ["H", "8j", 0.115, 0.413, 0.173], ["H", "8j", 0.207, 0.392, 0.835], ["Ga", "4i", 0.0078, 0, 0.369], ["C", "4i", 0.1554, 0, 0.2857], ["C", "4i", 0.1979, 0, 0.5813], ["C", "4i", 0.2404, 0, 0.3126], ["C", "4i", 0.261, 0, 0.1607], ["C", "4i", 0.2854, 0, 0.6225], ["C", "4i", 0.3057, 0, 0.4846], ["C", "4i", 0.354, 0, 0.8086], ["Cl", "8j", 0.0423, 0.237, 0.8007]]}}, "measured": ["The calculation began from the structure of COD 4061020 (Nogai and Schmidbaur, Organometallics, 2004, doi:10.1021/om049393r)."], "notes_on_the_results": {"notes": ["DFT reaches this structure both by itself and after a learned potential has taken the relaxation's first steps. No distortion of lower symmetry was looked for, except any that an order of spins or orbitals brings, so the crystal may be unstable against one.", "The strongest bonds, judged by their lengths, form separate Ga₂C₁₄N₂H₁₈Cl₄ groups, and the shortest contact between those is H–H at 2.58 Å. Between atoms other than H it is C–Cl at 3.51 Å.", "No moments survive from a start with parallel spins.", "The band gap is direct, at a point near k = (0, 0.5, 0.5). The valence bands are as high at the zone-boundary point k = (0.5, 0.5, −0.5), to within 0.01 eV. Here k is in the reciprocal axes of the conventional cell."]}, "run_times": {"relaxation_and_ground_state": ["The learned potential PET-MAD, first guess at the structure, which DFT may not use (40 atoms): 36 s on 4 vCPUs (AMD EPYC).", "r²SCAN+rVV10 single point, 2 runs (40 atoms, spin-polarised): 8 s (24 k-points) and 12 s (16 k-points) on 16 vCPUs (AMD EPYC).", "r²SCAN+rVV10 relaxation, 5 runs (40 atoms): from 8 s (24 k-points, 2 steps) to 19 s (16 k-points, 11 steps) on 16 vCPUs (AMD EPYC), summing to 74 s.", "r²SCAN+rVV10 single point with band energies, 3 runs (40 atoms, 24 k-points): from 7 s (bands at 15 k-points) to 17 s (bands at 66 k-points) on 16 vCPUs (AMD EPYC), summing to 32 s.", "Together these used 36 vCPU-minutes."]}}